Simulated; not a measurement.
{"formula": "HfAu2Zn8", "space_group": "Immm", "property": "Bader charges", "method": {"name": "r²SCAN, with Bader's analysis of the density", "program": "our DFT code", "known_error": "In our tests on over 100 crystals, our DFT code's and VASP's mean charges of an element differed by 0.01 e in the median, and by about 0.3 e at most, in perchlorates, where our DFT code's match a calculation with all the electrons."}, "notes": ["Sites are numbered by element in the order of the structure's list, and are given only where an element's atoms differ by 0.05 e or more.", "A Bader charge is not an oxidation state: in a salt it's usually smaller, and in an alloy it also counts how the atoms share the space.", "Our own script averages the atoms' charges, and gives any maximum of the density on a bond between two like atoms of a non-metal or metalloid to those atoms.", "Electrons between the atoms, as in an electride, count as an atom's unless the density has a maximum there.", "The values leave out spin–orbit coupling."], "values": {"mean_charges_e": {"Hf": 1.45, "Au": -0.96, "Zn": 0.06}, "charges_of_unlike_sites_e": {"Zn1": 0.05, "Zn2": -0.02, "Zn3": 0.1}, "mean_basin_volumes_Å3": {"Hf": 14.3, "Au": 22.2, "Zn": 14.6}}, "structure": {"cell": {"a": 4.432, "b": 7.247, "c": 10.941}, "sites": [["Hf", "2a", 0, 0, 0], ["Au", "4h", 0, 0.2169, 0.5], ["Zn", "4i", 0, 0, 0.2815], ["Zn", "4j", 0.5, 0, 0.1629], ["Zn", "8l", 0, 0.3221, 0.1333]], "relaxed_in": "r²SCAN", "starting_structure": "a calculated one from the Alexandria database"}, "ground_state": {"method": "r²SCAN", "program": "our DFT code", "energy_above_hull_meV_per_atom": 76, "magnetic_order": "none"}, "run_times": {"this_property": ["Our DFT code, r²SCAN single point with Bader charges (11 atoms, 540 k-points): 42 s on 4 vCPUs (AMD EPYC)."]}}